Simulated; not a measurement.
{"formula": "Si", "space_group": "I-43m", "property": "dielectric response", "method": {"name": "r²SCAN perturbation theory, at 0 K", "program": "dft", "known_error": "In our tests against measurements, in r²SCAN, electronic permittivities of main-group and closed-shell compounds were typically 4% too high (65 crystals), and static ones under 20 were 4% off (85, mostly measured at room temperature)."}, "notes": ["In our tests on crystals that have gaps under 1.5 eV and no Pb or Bi, the electronic permittivity was up to 40% off.", "The indices and the reflectance, at normal incidence, hold well below the gap and above the vibrations, and the polarisability is by Clausius and Mossotti's relation.", "Tensors have x along a and y in the plane of a and b, and a Born tensor is that of the atom at its site's listed position, with a row for each direction of the field. An element's sites are numbered in the structure's order.", "The listed frequencies are harmonic, at Γ and transverse, with each degenerate set given once. Stability away from Γ wasn't calculated.", "The static permittivity is for a cell that keeps its shape, so it leaves out any part from a piezoelectric strain.", "The remaining notes are on the crystal's structure and ground state.", "The gap in r²SCAN is typically 20 to 30% too narrow, by our tests."], "caution": "Some of these results are doubtful; see the notes after them.", "structure": {"cell": {"a": 10.061}, "sites": [["Si", "2a", 0, 0, 0], ["Si", "8c", 0.1357, 0.1357, 0.1357], ["Si", "12d", 0.25, 0.5, 0], ["Si", "24g", 0.0847, 0.0847, 0.3567]], "relaxed_in": "r²SCAN", "starting_structure": "a calculated one from the Alexandria database"}, "values": {"static_permittivity": 10.9, "electronic_permittivity": 10.9, "ionic_permittivity": 0.07, "refractive_index": 3.3, "principal_refractive_indices": [3.296, 3.296, 3.296], "birefringence": 0.0, "reflectance_below_the_gap": 0.286, "electronic_polarisability_Å3_per_formula_unit": 4.05, "static_permittivity_tensor": [[10.9, 0, 0], [0, 10.9, 0], [0, 0, 10.9]], "electronic_permittivity_tensor": [[10.9, 0, 0], [0, 10.9, 0], [0, 0, 10.9]], "born_charges_e": [{"site": "Si1", "mean": -0.12}, {"site": "Si2", "mean": 0.04, "tensor": [[0.04, 0.02, 0.02], [0.02, 0.04, 0.02], [0.02, 0.02, 0.04]]}, {"site": "Si3", "mean": -0.18, "tensor": [[0.54, 0, 0], [0, -0.54, 0.14], [0, -0.14, -0.54]]}, {"site": "Si4", "mean": 0.09, "tensor": [[-0.09, 0.03, 0.01], [0.03, -0.09, 0.01], [-0.26, -0.26, 0.44]]}], "infrared_active_frequencies_cm-1": [152, 175, 202, 297, 356, 417, 439, 465, 503, 517], "permittivity_that_each_adds": [0.0, 0.0, 0.0, 0.0, 0.04, 0.0, 0.01, 0.01, 0.0, 0.01], "other_optical_frequencies_cm-1": [124, 161, 174, 191, 195, 295, 315, 323, 386, 388, 403, 437, 449, 464, 498, 501, 529], "highest_polar_longitudinal_frequency_cm-1": 517}, "measured": ["Measured on Si (cubic, Fd-3m): electronic permittivity 11.7.", "Measured on Si (Fd-3m): electronic permittivity 11.83 (at 3542 nm, at 0.35 eV, below the gap).", "Measured on Si (phase not stated): electronic permittivity 12 (below interband, above phonon frequencies).", "Measured on Si (diamond, Fd-3m): highest zone-centre phonon 15.56 THz (Raman spectroscopy).", "Measured on Si (Fd-3m): highest zone-centre phonon 520 cm⁻¹ (Raman scattering).", "Measured on Si (diamond, Fd-3m): highest zone-centre phonon 520.2 cm⁻¹ (single crystal, 298 K, Raman scattering).", "Measured on Si (amorphous): refractive index 3.6 (at 1060 nm, 298 K).", "Measured on Si (Fd-3m): refractive index 3.5 (typical value).", "Measured on Si (Fd-3m): static permittivity 11.9 (DC).", "Measured on Si (amorphous): static permittivity 11.7 (hydrogenated a-Si:H).", "Measured on Si (Fd-3m): static permittivity 11.8 (DC).", "Measured on Si (Fd-3m): zone-centre LO phonon 520 cm⁻¹ (Raman scattering).", "Measured on Si (diamond, Fd-3m): zone-centre LO phonon 520 cm⁻¹ (degenerate with TO, Raman)."], "ground_state": {"method": "r²SCAN", "program": "dft", "energy_above_hull_meV_per_atom": 108, "magnetic_order": "none"}, "notes_on_the_results": {"notes": ["The k-mesh may be coarse for the vibrations. It wasn't refined further, since a small error in their forces would change the static permittivity by under 4%.", "Of the 0.07 that the ions add to the mean permittivity, 0.04 comes from the vibration at 356 cm⁻¹ (kinetic energy 100% Si), 0.01 from that at 517 cm⁻¹ (100% Si) and 0.01 from that at 439 cm⁻¹ (100% Si). The polar vibrations' mean frequency, weighted by what each adds and taken over inverse squares, is 386 cm⁻¹. That leaves out those under 297 cm⁻¹, which together add under 0.01.", "The remaining notes are on the crystal's structure and ground state.", "Another structure of this formula, a measured one (COD 4104917) in space group Fd-3m, lies 108 meV per atom below the crystal."]}, "run_times": {"this_property": ["r²SCAN DFPT Γ-point phonons, permittivity and Born charges with their ground state (23 atoms, 3×3×3 k-mesh, 4×4×4 k-mesh for the density and further k-points of its own for the field's response): 90 s on 16 vCPUs (Intel Xeon)."]}}